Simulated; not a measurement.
{"formula": "Co2FeGe", "space_group": "Fm-3m", "property": "dilute substitutional solute", "of": {"solute": "B", "on_the_site_of": "Ge"}, "method": {"name": "r²SCAN supercell, relaxed in a fixed cell and corrected for its strain", "program": "dft", "known_error": "In pure non-magnetic metals, plain r²SCAN missed 22 measured heats of solution by 0.13 eV on average and up to 0.5, 32 changes of volume by 0.6 Å³ and up to 3.8, with transition metals' the worst, and 18 bindings with a vacancy by 0.07 eV and up to 0.2, and all three heats at saturation were 0.3 to 0.7 eV too high; no compound was checked; no magnet was checked in this functional."}, "notes": ["One atom of B took the place of one of Ge in a ferromagnetic supercell of 64 atoms that repeats every 9.9 Å, and the atoms were relaxed in the fixed cell.", "The remaining notes are on the crystal's structure and ground state.", "r²SCAN can give a metal moments that are too large, or that the real one lacks, and can choose the wrong order."], "values": {"replaces": "Ge", "heat_of_solution_from_its_element_eV": 0.96, "chemical_potential_of_the_replaced_atom_for_that_heat_from_its_element_eV": -0.39, "heat_of_solution_at_saturation_eV": 1.54, "change_of_volume_Å3_per_solute_atom": -8.8}, "structure": {"cell": {"a": 5.703}, "sites": [["Co", "8c", 0.25, 0.25, 0.25], ["Fe", "4a", 0, 0, 0], ["Ge", "4b", 0.5, 0.5, 0.5]], "relaxed_in": "r²SCAN", "starting_structure": "a calculated one from the Materials Project"}, "ground_state": {"method": "r²SCAN", "program": "dft", "energy_above_hull_meV_per_atom": 0, "magnetic_order": "ferromagnetic"}, "notes_on_the_results": {"notes": ["Its heat of solution on Ge is 0.96 eV, counted from α-rhombohedral B (space group R-3m). That is for the growth of the host that favours the solute most, with a chemical potential, counted from the element at 0 K, of −0.39 eV for Ge, in equilibrium with elemental Co and solid Fe₂Co₃Ge from Alexandria. At saturation the heat on Ge is 1.54 eV, with chemical potentials, counted from the elements at 0 K, of −0.34 eV for B and −0.15 eV for Ge, in equilibrium with solid CoB from the Materials Project and solid FeCo from the Materials Project. The higher the heat at saturation, the less dissolves there. The other elements' sites weren't calculated, and may be cheaper.", "Relaxing moves the nearest atoms: 8 Co by 0.09 Å inwards; 6 Fe by 0.03 Å inwards. The B stays on the site, and as nearest neighbours has 8 Co at 2.38 Å and 6 Fe at 2.82 Å. By the cell's stress and the host's bulk modulus, each atom of B would shrink the crystal by 8.8 Å³, or 76% of a mean atom's volume. For the fixed cell's strain, 0.04 eV has been taken off its energy there. For a large misfit, larger cells changed the heats by up to 0.2 eV in our three tests, and may change them by more. The B has next to no moment. It changes the crystal's net moment by −1.00 μB.", "No site between the atoms was calculated, and B usually prefers one in a metal. The cell was relaxed again after the B had been pushed 0.3 Å off its place, so that no symmetry could hold it. That gained no more than 0.02 eV. A lower form may still have been missed. Zero-point motion and the entropy of vibrations are left out."]}, "run_times": {"this_property": ["Choice of a supercell: 4 s on 16 vCPUs (AMD EPYC).", "r²SCAN single point (4 atoms, 3,456 k-points, spin-polarised): 11 s on 4 vCPUs (AMD EPYC).", "r²SCAN single point, 2 runs (4 atoms, 3,456 k-points, spin-polarised): 10 s each on 4 vCPUs (AMD EPYC).", "r²SCAN single point (64 atoms, 6×6×6 k-mesh, spin-polarised): 2.0 min on 16 vCPUs (AMD EPYC).", "r²SCAN relaxation in a fixed cell, 3 runs (64 atoms, 3×3×3 k-mesh, spin-polarised): from 29 s (4 steps) to 4.1 min (5 steps) on 16 vCPUs (AMD EPYC), summing to 5.1 min.", "Together these used 2.0 vCPU-hours.", "Its runs, timed or not, include those on the perfect crystal, but not any shared ones behind its elements' energies and its competing phases."]}}